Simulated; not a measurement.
{"fragment": "Cu(hfac)(cod)", "formula": "CuC13H13O2F6", "covered_by": "Cu*, 40 in the cell, or 21.9 a nm²", "abbreviations": {"cod": "1,5-cyclooctadiene, C8H12", "hfac": "hexafluoroacetylacetonate, C5HO2F6"}, "face": "θ-CuAl₂(001)", "about": "Part of a network of reactions for the thermal atomic layer deposition of CuAl2 on itself. The slab was cut from the crystal at rev-vdW-DF2's lattice (a = 6.044, c = 4.870 Å), and is 7.1 Å thick, with its lowest 55% of atoms held and Al outermost. In rev-vdW-DF2 it had the lowest surface energy of 29 endings of 9 low-index faces that aren't polar, each in its smallest cell, at chemical potentials midway between those of the film's equilibria with its two neighbouring solids. In rev-vdW-DF2's tests of this slab with Cl, CO and an adatom, a finer k-mesh than the energies' moved an energy of adsorption by up to 0.07 eV (5.8%), a wider cell (where the site was the same) by 0.02 eV (1.8%), and more held layers by 0.10 eV (8.0%), where the percentages are of those energies' mean size. The film is taken to be this form of the crystal, though it may grow in another, or be amorphous.", "method": "Plane-wave PAW DFT in our DFT code. rev-vdW-DF2 made the structures and vibrations, from starts that learned potentials proposed, and r²SCAN+rVV10, optB88-vdW and RPBE are single points on those structures. optB88-vdW is close kin to rev-vdW-DF2, so their agreement shows little. RPBE has no dispersion, so it binds large fragments too weakly, to the slab and to each other. A star marks what is adsorbed. Energies are electronic, with no zero-point energy unless they say so. PET-MAD ran with D3 dispersion. The slab is Al80Cu30, with its lowest 60 atoms held, in a cell of 1.83 nm² by 30 Å, with a dipole correction. Its k-mesh is 2×2 shifted for structures and 3×3 for energies, which are extrapolated from a Gaussian smearing of 0.2 eV. Each energy had a search for lower electronic states. rev-vdW-DF2's also tested for a magnet, and the other methods have spin only where it found one. In a bond or a structure the slab's atoms are marked (s) and the layer's (l), and z is from the slab's highest atom under the layer alone. Atoms count as bonded within 1.22 times the sum of their covalent radii plus 0.1 Å, and hollows of different stacking aren't told apart. Wavenumbers are with the slab held still, so by the reduced mass the stretch of a bond to one of its atoms is too low, by up to about half where that atom is much the lighter. The layer is held still too, so the stretch of a heavy atom's bond to one of its light atoms can be several times too low. The layer serves as the surface. Its atoms stay near their places in the lowest arrangement found in which all touch the slab, and none of the slab's moves by over about 1.8 Å. Each energy is taken against that layer alone. Whatever the equation names is added to the whole layer. Whether such a layer would form, or last at a process's temperature, isn't tested here.", "the_layer_alone_in_rev-vdW-DF2": {"copies_by_their_bonds": {"Cu to 1 Al": 15, "Cu to 4 Al": 12, "Cu to 6 Al and 2 Cu": 3, "Cu to 2 Al": 3, "Cu to 3 Al and 1 Cu": 2, "Cu to 3 Al": 2, "Cu to 7 Al and 2 Cu": 1, "Cu to 6 Al and 1 Cu": 1, "Cu to 6 Al": 1}, "contacts_of_bonding_length_between_copies": {"Cu–Cu": 100}, "it_rebuilds_the_face": "It moves atoms of the slab by up to about 1.6 Å."}, "known_errors": ["Against 9 binding energies of H, O and small molecules on Ru, Rh and Ir, derived from measurements, the mean absolute error was 0.33 eV (29% of the mean size) in rev-vdW-DF2, 0.49 (43%) in r²SCAN+rVV10, 0.33 (29%) in optB88-vdW and 0.29 (25%) in RPBE. In rev-vdW-DF2, all of them were too strong. RPBE's error is mostly that of NH₃ and two alkanes, which it binds too weakly or not at all. In rev-vdW-DF2, 7 differences between them of over 0.2 eV (0.61 on average) were 25% off, and 100% had the right sign. So rev-vdW-DF2 missed our pass mark (0.2 eV and 25%, with differences under 50% off and 85% right in sign). Trends between faces are barely tested. No measured case had a halogen, a precursor or a large ligand, or was on Mo or a compound.", "In all 26 whole reactions that were checked against tabulated enthalpies (of metal halides, carbonyls and RuO₄), all four methods put the way from the gaseous precursor to the film too far uphill, by a mean 1.6 to 1.9 eV a molecule (47% to 57% of the mean size). Their spread doesn't show this error, and how it's shared among the steps is unknown.", "That check is of clean faces. Among spectators only two values were checked, water's binding among O on Ru and CO's barrier to burning among O on Rh (with 0.44 of a layer, against the measured 0.5), and the mean absolute error was 0.18 eV (20% of the mean size) in rev-vdW-DF2, 0.33 (37%) in r²SCAN+rVV10, 0.18 (21%) in optB88-vdW and 0.27 (30%) in RPBE. These are too few for a pass.", "A lower arrangement may exist. A fragment that is no step's reactant has seldom had such a start.", "Of 161 random states and tops on covered faces, a search twice as long from another seed found one lower by over 0.1 eV for 29 (18%), by 1.12 eV at most, and only a higher one for 25. It found one for 1 of the 2 that had none.", "In 14 random cases with no spin in the narrower cells, VASP's r²SCAN+rVV10 gave the saddles' heights over their two ends within 0.008 eV of this program's on average (1.0% of their mean size), and 0.04 eV at worst."], "search": "The learned potential PET-MAD relaxed 112 starts, and then 96 changes to the lowest. The starts brought the free molecule down onto the layer, so a lower form may lie behind a barrier. Another learned potential relaxed the lowest again, with more starts. DFT relaxed 5 of the proposed structures. The given state is from one that was taken from the path of a step.", "reaction": "Cu(hfac)(cod)(g) → Cu(hfac)(cod)*", "its_energy_eV": {"covered": {"rev-vdW-DF2": -2.08, "r²SCAN+rVV10": -2.74, "optB88-vdW": -2.36, "RPBE": 0.22, "range": "2.96 eV, 160% of their mean size (0.66 eV without RPBE)", "signs": "differ, but only by RPBE's"}, "clean": {"rev-vdW-DF2": -3.12, "r²SCAN+rVV10": -3.27, "optB88-vdW": -3.44, "RPBE": -0.78}}, "rise_from_the_clean_face_eV": {"rev-vdW-DF2": 1.04, "r²SCAN+rVV10": 0.54, "optB88-vdW": 1.08, "RPBE": 0.99, "range": "0.54 eV, 59% of their mean size (0.54 eV without RPBE)", "signs": "agree"}, "in_rev-vdW-DF2": {"bonded": "Cu to 4 Cu; O to 1 Cu; C to 1 Cu", "bonded_on_the_clean_face": "Cu to 1 Al; O to 1 Al; C to 1 Al; O to 2 Al", "bonds_to_the_slab_Å": {"Cu1–Cu(l)": [2.52, 2.54, 2.61, 2.68], "O22–Cu(l)": [2.08], "C24–Cu(l)": [2.23]}, "own_bonds_Å": {"C2–C4": 1.36, "C4–C6": 1.5, "C6–C9": 1.55, "Cu1–C12": 2.23, "C9–C12": 1.5, "Cu1–C14": 2.25, "C12–C14": 1.37, "C14–C16": 1.51, "C2–C19": 1.5, "C16–C19": 1.55, "O22–C23": 1.27, "C23–C24": 1.42, "C24–C26": 1.44, "Cu1–O27": 2.12, "C26–O27": 1.25, "C26–C28": 1.55, "C28–F29": 1.36, "C28–F30": 1.36, "C28–F31": 1.34, "C23–C32": 1.54, "C32–F33": 1.34, "C32–F34": 1.36, "C32–F35": 1.37}, "bader_charge_e": -0.49, "bader_charges_e": {"Cu1": 0.38, "C2": -0.07, "C4": -0.09, "C6": 0.05, "C9": 0.03, "C12": -0.09, "C14": -0.09, "C16": 0.05, "C19": 0.05, "O22": -1.13, "C23": 0.82, "C24": -0.14, "C26": 0.9, "O27": -1.14, "C28": 1.72, "F29": -0.62, "F30": -0.64, "F31": -0.64, "C32": 1.73, "F33": -0.65, "F34": -0.64, "F35": -0.62}, "work_function_eV": {"the_layer_alone": 4.75, "with_it": 4.19}, "wavenumbers_cm-1": "24 35 37 39 44 46 50 61 66 76 82 84 93 103 115 130 141 161 169 179 189 217 219 239 256 263 292 306 325 338 346 399 422 435 478 479 494 506 544 557 625 646 658 662 685 709 728 743 773 799 808 818 843 852 891 901 955 967 979 987 1004 1033 1039 1051 1059 1077 1096 1118 1120 1150 1166 1173 1183 1214 1223 1225 1240 1289 1299 1326 1334 1365 1379 1400 1418 1433 1435 1452 1464 1555 1560 1587 2853 2895 2908 2920 2946 2961 2981 2991 3007 3010 3041 3057 3065", "structure_Å": "Cu1 0.00 0.00 3.87; C2 -1.23 -1.10 5.61; H3 -2.23 -0.83 5.24; C4 -0.62 -2.16 5.01; H5 -1.22 -2.71 4.26; C6 0.67 -2.81 5.42; H7 0.66 -3.86 5.09; H8 0.74 -2.82 6.52; C9 1.94 -2.16 4.81; H10 2.83 -2.49 5.40; H11 2.10 -2.57 3.80; C12 1.96 -0.66 4.70; H13 2.61 -0.27 3.91; C14 1.44 0.24 5.59; H15 1.65 1.30 5.42; C16 0.78 -0.12 6.90; H17 1.27 -1.02 7.32; H18 0.96 0.69 7.62; C19 -0.75 -0.34 6.81; H20 -1.09 -0.87 7.73; H21 -1.25 0.63 6.82; O22 1.28 3.20 3.93; C23 0.52 4.08 4.44; C24 -0.90 4.05 4.52; H25 -1.37 4.90 5.02; C26 -1.60 2.81 4.64; O27 -1.17 1.65 4.49; C28 -3.02 2.90 5.28; F29 -2.89 2.97 6.63; F30 -3.71 4.00 4.89; F31 -3.76 1.82 5.00; C32 1.22 5.23 5.19; F33 2.48 5.43 4.78; F34 0.55 6.41 5.10; F35 1.27 4.92 6.52; Cu(l) -0.79 -1.97 2.34; Cu(l) -1.31 0.43 1.76; Cu(l) 1.00 -0.33 1.56; Cu(l) 0.71 2.04 2.29; Cu(l) -1.33 4.77 2.45"}, "doubts": ["Some of these results are doubtful; see the notes after them."], "notes_on_the_results": {"doubts": ["Cu(hfac)(cod)* moves distant atoms of the slab or the layer by up to 0.94 Å, so its energy may include a change of the face itself.", "In rev-vdW-DF2 1 of 5 starts of Cu(hfac)(cod)* didn't stay as they were. The lowest of those moved an atom of the surface by 1.9 Å, 0.06 eV above the given state.", "On PET-MAD 15 of 112 starts of Cu(hfac)(cod)* broke up, so it may split as it lands. Its state is only the lowest that stayed whole.", "In rev-vdW-DF2 4 of 5 starts of Cu(hfac)(cod)* on the clean face didn't stay as they were. The lowest of those became Cu(cod)* + hfac*, 0.62 eV below the given state, which may be short-lived.", "On PET-MAD 19 of 112 starts of Cu(hfac)(cod)* on the clean face broke up, so it may split as it lands. Its state is only the lowest that stayed whole.", "The layer itself may not last. In rev-vdW-DF2 a structure of it in which one of the slab's atoms left its site lay 0.98 eV lower, and was set aside."]}, "run_times": ["a search for a fragment's layers with the learned potential PET-MAD (153 atoms): 6,309 s on 16 vCPUs (AMD EPYC).", "anneals by molecular dynamics, and relaxations with a learned potential, and not DFT (150 atoms): 49 s on one shared H100.", "relaxations with a learned potential, and not DFT, 2 runs (150 to 185 atoms): 2 to 96 s each on one shared H100.", "rev-vdW-DF2 relaxation of a slab in our DFT code, 10 runs (150 to 185 atoms): 234 to 1,075 s each on 16 vCPUs (AMD EPYC, Intel Xeon).", "a run of our DFT code that needed more memory, 4 runs (150 to 185 atoms): 263 to 433 s each on 16 vCPUs (AMD EPYC, Intel Xeon).", "rev-vdW-DF2 single point on a slab in our DFT code, with a search for lower electronic states, 4 runs (150 to 185 atoms): 199 to 556 s each on 32 vCPUs (AMD EPYC, Intel Xeon).", "a search for a fragment's poses with the learned potential PET-MAD (185 atoms): 3,060 s on 16 vCPUs (AMD EPYC).", "r²SCAN+rVV10 single point on a slab in our DFT code, with a search for lower electronic states, 3 runs (150 to 185 atoms): 630 to 1,049 s each on 16 vCPUs (Intel Xeon).", "optB88-vdW single point on a slab in our DFT code, with a search for lower electronic states, 3 runs (150 to 185 atoms): 149 to 609 s each on 16 vCPUs (AMD EPYC, Intel Xeon).", "RPBE single point on a slab in our DFT code, with a search for lower electronic states, 3 runs (150 to 185 atoms): 93 to 375 s each on 16 vCPUs (AMD EPYC, Intel Xeon).", "rev-vdW-DF2 single point on a slab in our DFT code, with a search for lower electronic states, 2 runs (150 atoms): 95 to 217 s each on 16 vCPUs (Intel Xeon).", "rev-vdW-DF2 force constants of an adsorbate by finite differences in our DFT code, 6 runs (185 atoms): 2,053 to 4,770 s each on 16 vCPUs (AMD EPYC, Intel Xeon)."]}